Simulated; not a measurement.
{"formula": "CuTaS3", "space_group": "P2_1/m", "property": "electric field gradients and quadrupole couplings", "method": {"name": "r²SCAN+rVV10", "program": "dft", "known_error": "In our tests on 74 crystals, 83 quadrupole couplings of various elements lay typically 10% from the measured ones, and within 25% four times in five, though small ones can be far off."}, "notes": ["The gradients are for atoms at rest. Vzz is the tensor's principal value of largest size. A coupling is the size of eQVzz/h, for the isotope's tabulated quadrupole moment Q (Stone, IAEA, INDC(NDS)-0833, 2021). A site's number counts its element's sites in the structure's order.", "Spin–orbit coupling is left out, which can move the gradients at and beside Ta. In our tests it moved some heavy elements' by next to nothing, and Bi's in Bi₂Se₃ by over half.", "The remaining notes are on the crystal's structure and ground state.", "r²SCAN+rVV10 puts Cu's and Ag's filled d levels too high, so such a compound's gap is typically 0.6 to 1.1 eV too narrow, and can close."], "caution": "Some of these results are doubtful; see the notes after them.", "values": {"sites": {"Cu": {"Vzz_1e21_V_per_m2": 3.84, "asymmetry": 0.21, "Vzz_axis": "towards a neighbouring S", "isotope": "63Cu", "quadrupole_coupling_size_MHz": 20.4, "highest_NQR_line_MHz": 10.3}, "Ta": {"Vzz_1e21_V_per_m2": 11.5, "asymmetry": 0.42, "isotope": "181Ta", "quadrupole_coupling_size_MHz": 878, "highest_NQR_line_MHz": 185}, "S1": {"Vzz_1e21_V_per_m2": 2.41, "asymmetry": 0.82, "isotope": "33S", "quadrupole_coupling_size_MHz": 4.05, "highest_NQR_line_MHz": 2.24}, "S2": {"Vzz_1e21_V_per_m2": -5.0, "asymmetry": 0.36, "isotope": "33S", "quadrupole_coupling_size_MHz": 8.38, "highest_NQR_line_MHz": 4.28}, "S3": {"Vzz_1e21_V_per_m2": -5.93, "asymmetry": 0.25, "isotope": "33S", "quadrupole_coupling_size_MHz": 9.95, "highest_NQR_line_MHz": 5.02}}}, "structure": {"cell": {"a": 5.95, "b": 3.463, "c": 9.872, "beta": 81.16}, "sites": [["Cu", "2e", 0.1353, 0.25, 0.249], ["Ta", "2e", 0.5117, 0.25, 0.6928], ["S", "2e", 0.2744, 0.25, 0.4531], ["S", "2e", 0.7664, 0.25, 0.232], ["S", "2e", 0.6952, 0.25, 0.8771]], "relaxed_in": "r²SCAN+rVV10", "starting_structure": "a calculated one from the Alexandria database"}, "ground_state": {"method": "r²SCAN+rVV10", "program": "dft", "energy_above_hull_meV_per_atom": 59, "magnetic_order": "none"}, "notes_on_the_results": {"notes": ["By Löwdin's projections, Cu's d orbitals hold 9.68 electrons, and dxy + dx²−y² − (dxz + dyz)/2 − dz² is +0.06, with z along the axis of Vzz. These counts move charge from anions to cations, so they compare only between sites with like neighbours, and to about 0.03 electron. A positive imbalance makes Vzz more positive, but uneven p orbitals, which aren't counted, often outweigh it.", "Where the asymmetry is near 1, Vzz's sign and axis say little.", "The remaining notes are on the crystal's structure and ground state.", "The crystal's relaxation moved far from the starting structure.", "The crystal lies 59 meV per atom above another structure of this formula, a measured one (COD 1539850) in space group Pnma."]}, "run_times": {"this_property": ["r²SCAN+rVV10 single point with electric field gradients (10 atoms, 180 k-points): 22 s on 4 vCPUs (AMD EPYC).", "r²SCAN+rVV10 single point (10 atoms, 180 k-points): 27 s on 4 vCPUs (AMD EPYC).", "Together these used 3.3 vCPU-minutes."]}}